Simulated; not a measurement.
{"formula": "Ca3AlP3", "space_group": "Pnma", "property": "point defect", "of": {"defect": "interstitial Al"}, "method": {"name": "r²SCAN supercell at one k-point, searched from several starting structures in PBEsol, corrected for its size, and set against HSE06's band edges", "program": "VASP 6.6.1, with our DFT code for the band edges and the permittivity, and pydefect 0.10.1 for the correction"}, "notes": ["Charges from +3 to +1 were calculated, in a supercell of 84 atoms whose images lie 12.0 Å apart. There, at one mean-value k-point, away from Γ, VASP relaxed nine defect structures with PBEsol, and then, with r²SCAN, the best at each charge that the defect held. A relaxation stops, often at its first step in the second functional, once it is predicted to gain under 4 meV more in the first or 8 meV in the second, and that gain is counted. One that runs out of steps may have up to 50 meV left. The size correction (after Kumagai and Oba) uses a static permittivity of 15.0 to 16.9 by axis.", "Only its likeliest places were calculated, so a lower one may have been missed. Only the nearest neighbours are listed, so longer bonds may be left out.", "The remaining notes are on the crystal's structure and ground state.", "The gap in r²SCAN is typically 20 to 30% too narrow, by our tests."], "caution": "Some of these results are doubtful; see the notes after them.", "values": {"host_band_gap_eV": 1.56, "stable_charges": null, "transition_levels": [{"charges": "+3/+2", "above_valence_band_eV": null, "below_conduction_band_eV": null}, {"charges": "+2/+1", "above_valence_band_eV": null, "below_conduction_band_eV": null}, {"charges": "+1/0", "above_valence_band_eV": 1.54, "below_conduction_band_eV": 0.02, "kind": "shallow donor"}], "formation_energy_with_fermi_level_at_valence_band_top_eV": {"+3": -1.49, "+2": null, "+1": 0.87, "0": 2.41}, "formation_energy_with_fermi_level_in_mid_gap_eV": null, "growth_for_these_energies": {"favours_the_defect": "most", "chemical_potentials_from_elements_at_0_K_eV": {"Al": 0.0}, "in_equilibrium_with": ["elemental Al"]}, "opposite_growth": {"chemical_potentials_from_elements_at_0_K_eV": {"Al": -1.24}, "in_equilibrium_with": ["solid CaP from the Materials Project"], "adds_to_formation_energy_eV": 1.24}, "unpaired_electrons": {"+3": 0, "+2": 1, "+1": 0}}, "structure": {"cell": {"a": 11.985, "b": 4.072, "c": 13.081}, "sites": [["Ca", "4c", 0.0716, 0.25, 0.1043], ["Ca", "4c", 0.2732, 0.25, 0.2902], ["Ca", "4c", 0.3548, 0.25, 0.001], ["Al", "4c", 0.0568, 0.25, 0.7027], ["P", "4c", 0.0414, 0.25, 0.3506], ["P", "4c", 0.0976, 0.25, 0.8822], ["P", "4c", 0.24, 0.25, 0.6271]], "relaxed_in": "r²SCAN", "starting_structure": "a calculated one from the Alexandria database"}, "ground_state": {"method": "r²SCAN", "program": "our DFT code", "energy_above_hull_meV_per_atom": 0, "magnetic_order": "none"}, "notes_on_the_results": {"notes": ["Aligned by the mean electrostatic potential, HSE06's valence-band top lies 0.27 eV below r²SCAN's, and its conduction-band bottom 0.09 eV above r²SCAN's, whose gap is 1.20 eV with the supercell's settings. Unless it is said below, a deep level stays put while those edges move, so its depth changes by that edge's shift.", "The charges' crossing (+3/+1) lies 1.18 eV above the valence-band top. The level (+1/0) is shallow: no supercell had that charge, and a hydrogen-like model with a calculated band mass of 0.39 free-electron masses binds it by roughly 0.021 eV.", "At a charge of +3, it has 4 P at 2.35 to 2.62 Å. At a charge of +1, it has 3 P at 2.33 to 2.38 Å and 1 Ca at 2.73 Å. At a charge of +2 the defect has the localised electron. 20% of its orbital is on one Al, with 13% on one Ca nearby. The Al's 4 bonds to P, of 2.35 to 2.62 Å, change by between −0.03 and +1.03 Å. The Al moves 0.75 Å relative to those neighbours.", "The following capture's numbers are only for information, and aren't settled, since the energy of one of its two charges isn't. At a charge of +2 the defect can capture a hole from the valence-band top, which frees 1.00 eV. The atoms then move, by 5.8 amu^½ Å in mass-weighted distance, and give 0.59 eV to phonons, so the emission peaks at 0.41 eV. Of that relaxation, 0.08 eV is the correction for the cell's size, mostly for the ions' polarisation beyond it. The motion and its forces are only those within the cell. By the forces that set off that motion, the phonons' mean energy is 26 meV, and so the Huang–Rhys factor is 23. That makes the band 0.29 eV wide at half its height in the cold, and 0.43 eV at 300 K. The two states' parabolas cross 0.07 eV up, which is the classical barrier to capture without light. Any error in HSE06's gap passes into these energies.", "No run was made at a charge of 0, so a deeper state there isn't ruled out. No run was made at a negative charge, since the search stops where PBEsol shows no level of the defect's own for more electrons, so such a state isn't ruled out.", "At a charge of +2 the electron is loosely trapped. In our tests such ones came out up to 1.1 eV deeper than in HSE06, so that charge's energy and levels aren't settled. That charge may be the lowest in mid-gap, so the energy there isn't settled.", "These numbers aren't settled, and are only for information. The charges that came out stable are +3, +2, +1 and 0. With the Fermi level at the valence-band top, the formation energy came out at −0.50 eV at a charge of +2. A localised carrier's energy is from an orbital of the distorted cell without it, and moves with its band edge from r²SCAN to HSE06. Counted from the valence-band top, the runs put the level (+3/+2) at 1.00 eV and the level (+2/+1) at 1.37 eV. In mid-gap the formation energy came out at 0.85 eV.", "With the Fermi level less than 0.50 eV above the valence-band top its energy is below zero, so it would form until it had pushed the Fermi level back.", "The remaining notes are on the crystal's structure and ground state.", "Learned potentials relaxed some other structures of this formula and put them higher, and DFT didn't calculate them, so one may still be lower."], "on_the_method": {"known_error": "This sort of defect wasn't checked systematically, but donors' levels deeper than 0.1 eV were 0.4 eV from measured ones on average, and anion vacancies' 0.6 eV; formation energies were 0.5 eV off for Schottky and Frenkel pairs, nearly all in halides, and a like calculation of neutral oxygen vacancies was 0.8 eV off."}}, "run_times": {"this_property": ["Our DFT code, r²SCAN single point (28 atoms, 20 k-points): 18 s on 4 vCPUs (AMD EPYC).", "Our DFT code, HSE06 single point (28 atoms, 24 k-points): 2.5 min on 32 vCPUs (AMD EPYC).", "Our DFT code, r²SCAN single point with band energies (28 atoms, 32 k-points, bands at 4 k-points): 25 s on 4 vCPUs (AMD EPYC).", "Our DFT code, r²SCAN DFPT Γ-point phonons, permittivity and Born charges with their ground state (28 atoms, 40 k-points, further k-points of its own for the field's response): 2.8 min on 16 vCPUs (AMD EPYC).", "pydefect, finite-size charge corrections, 16 runs: 2 to 10 s each on 4 vCPUs, summing to 53 s.", "Its runs, timed or not, include those on the perfect crystal, and any on an element, but not those behind its hull of competing phases."]}}